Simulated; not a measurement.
{"formula": "AgMg2GaSe4", "space_group": "I-42m", "property": "quasiparticle band gap", "method": {"name": "G₀W₀ from r²SCAN with the DFT code's correction for the incomplete basis, without phonons or spin–orbit coupling, but for the values that name the coupling", "program": "The DFT code, with the basis correction from", "known_error": "In our tests on 29 compounds of Ag, G₀W₀ from r²SCAN with the basis correction and the self-energy's diagonal alone missed 16 measured band gaps by 0.2 eV on average (by 7% in the median) and by 0.4 at worst, and was too wide in 4 and too narrow in 12. It lay from 0.27 eV below to 0.70 eV above the 13 measured optical gaps, which excitons can lower, and differed from them by 9% in the median. Spin–orbit coupling was included in those tests."}, "notes": ["For the gap with spin–orbit coupling, each band edge is moved as the coupling moves it in r²SCAN.", "Excitons absorb light below this gap: by some tens of meV in a covalent semiconductor, by up to several tenths of an eV in an oxide, and by 1 to 4 eV where molecular ions or separate groups, such as NO₂⁻ or VO₄³⁻, hold them."], "structure": {"cell": {"a": 5.987, "c": 11.27}, "sites": [["Ag", "2a", 0, 0, 0], ["Mg", "4d", 0, 0.5, 0.25], ["Ga", "2b", 0, 0, 0.5], ["Se", "8i", 0.2324, 0.2324, 0.3769]], "relaxed_in": "r²SCAN+rVV10", "starting_structure": "a calculated one, made by putting other elements into a structure from the Materials Project or the Crystallography Open Database and relaxing it with the learned potential PET-OMat"}, "values": {"band_gap_eV": 3.09, "gap_type": "direct", "valence_top_at": "Γ", "conduction_bottom_at": "Γ", "least_direct_gap_eV": 3.09, "numerical_error_eV": 0.25, "quasiparticle_weight_at_valence_top": 0.77, "quasiparticle_weight_at_conduction_bottom": 0.81, "gap_between_the_same_states_in_r²SCAN_eV": 2.04, "gap_between_the_same_states_with_bare_exchange_eV": 8.5, "band_gap_with_spin_orbit_eV": 3.03, "least_direct_gap_with_spin_orbit_eV": 3.03}, "ground_state": {"method": "r²SCAN+rVV10", "program": "dft", "energy_above_hull_meV_per_atom": 17, "band_gap_eV": 1.99, "magnetic_order": "none"}, "notes_on_the_results": {"notes": ["G₀W₀ starts from r²SCAN without rVV10, whose gap on this structure is 2.04 eV.", "On 32 k-points, with the screening and the empty bands cut off at 100 eV, G₀W₀'s gap is an unconverged 2.85 eV between the final edge states. Extrapolating the mesh, from 16 and 32 points, changes that by +0.05 eV. The DFT code's own correction for the incomplete basis, taken from two further runs on that finer mesh, one without it and one with it and with the program's own choice of bands and screening cutoff, changes it by +0.19 eV. The numerical error is about ±0.25 eV, mostly from the basis. The basis's share of that error isn't measured for this crystal, but is taken as 40% of the correction, and at least 0.25 eV.", "The compact d levels of Ag converge very slowly with the basis in GW, so where they form a band edge, the gap rests on the DFT code's correction for that basis, and may be off by a few tenths of an eV.", "As is usual, this G₀W₀ takes only the self-energy's diagonal, and linearises the quasiparticle equation. The weights Z are from the runs without the basis correction.", "The DFT code gives the quasiparticle levels and their correction for the basis, and our own scripts extrapolate them in k-points and interpolate them onto a denser mesh of k-points."]}, "run_times": {"this_property": ["G₀W₀@r²SCAN quasiparticle energies with their ground state, 2 runs (8 atoms, 517 bands, 100 eV screening cutoff): 23 s (16 k-points) and 46 s (32 k-points) on 4 vCPUs (AMD EPYC).", "r²SCAN+rVV10 single point with band energies, 2 runs (8 atoms, 75 k-points): 8 s (bands at 1 k-point) and 10 s (bands at 6 k-points) on 4 vCPUs (AMD EPYC).", "G₀W₀@r²SCAN quasiparticle energies without the basis correction, with their ground state (8 atoms, 32 k-points, 517 bands, 100 eV screening cutoff): 2.0 min on 4 vCPUs (Intel Xeon).", "G₀W₀@r²SCAN quasiparticle energies with the basis correction, with their ground state (8 atoms, 32 k-points, 325 bands, 101 eV screening cutoff): 1.7 min on 4 vCPUs (Intel Xeon).", "r²SCAN single point, 2 runs (8 atoms): 8 s (75 k-points) and 11 s (200 k-points) on 4 vCPUs.", "r²SCAN single point with band energies, 3 runs (8 atoms, 75 k-points): from 9 s (bands at 3 k-points) to 18 s (bands at 49 k-points) on 4 vCPUs (AMD EPYC), summing to 36 s.", "r²SCAN+SOC single point with band energies (8 atoms, 75 k-points, with a search for the band edges over many further k-points): 19 s on 16 vCPUs (AMD EPYC).", "Together these used 29 vCPU-minutes."]}}